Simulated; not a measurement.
{"formula": "LaFe2Ga", "space_group": "Pmma", "property": "magnetic ground state among collinear orders", "method": {"name": "r²SCAN", "program": "dft", "known_error": "On metals of V to Ni other than oxides and halides in our tests, it told rightly whether a magnet has a net moment or is an antiferromagnet in 82 of 96, made strong magnets' net moments 14% too large on average, and gave moments to 13 of 22 that have no magnetic order. Its competing phases and elements may have used any of our builds. Put on one zero, their energies agreed within 0.13 meV per atom in nine of ten, but about one magnetic run in fifty ended in another state."}, "notes": ["The moments are spins alone, and a site's is that within a sphere whose radius is about 0.4 of its atom's shortest bond.", "A label such as Fe1 counts that element's sites, in the structure's order.", "Moments that are too large can reverse the polarisation's sign, as they do in iron.", "r²SCAN puts the magnetic metals Cr, Fe and Co too low in energy beside many of their compounds, so one that has been made can seem unstable, most of all where that element is among its competing phases.", "In our tests r²SCAN made most magnetic metals' net moments too large, a few by over half. A weak moment can be several times too large, and even a large one may not be real."], "caution": "Some of these results are doubtful; see the notes after them.", "structure": {"cell": {"a": 5.176, "b": 4.007, "c": 7.266}, "sites": [["La", "2e", 0.25, 0, 0.3274], ["Fe", "2b", 0, 0.5, 0], ["Fe", "2e", 0.25, 0, 0.9167], ["Ga", "2f", 0.25, 0.5, 0.6988]], "relaxed_in": "r²SCAN", "starting_structure": "a calculated one from the Alexandria database"}, "values": {"magnetic_order": "ferromagnetic", "kind_of_order_is_decided_in_this_method": false, "net_moment_μB_per_formula_unit": 4.22, "magnetisation_T": 0.65, "site_moments_μB": {"La": -0.19, "Fe1": 2.55, "Fe2": 2.58, "Ga": -0.09}, "spin_polarisation_at_fermi_level_percent": -4, "list_of_orders": [{"order": "parallel spins", "energy_meV_per_magnetic_atom": 0}, {"order": "spins opposed in none of the Fe1–Fe2 pairs at 2.46 Å, none of the Fe2–Fe2 pairs at 2.86 Å and all at 6.59 Å", "energy_meV_per_magnetic_atom": 3.0}, {"order": "spins opposed in 1/4 of the Fe1–Fe2 pairs at 2.46 Å, half of the Fe2–Fe2 pairs at 2.86 Å and half at 6.59 Å", "energy_meV_per_magnetic_atom": 162}, {"order": "spins opposed in all of the Fe1–Fe2 pairs at 2.46 Å, none of the Fe2–Fe2 pairs at 2.86 Å and all at 6.59 Å", "energy_meV_per_magnetic_atom": 403}]}, "ground_state": {"method": "r²SCAN", "program": "dft", "energy_above_hull_meV_per_atom": 92}, "notes_on_the_results": {"notes": ["By their coarse meshes of k-points, the list's energies can be several meV off.", "The polarisation is averaged over about 0.1 eV, and is negative since it favours the minority spin.", "The magnetic order is undecided, since the lowest states are too close to rank with confidence. One of them has opposed spins and no net moment, and the values are for another.", "This is the lowest state found from 20 collinear starts. The list's distances and energies, per Fe, are from rougher runs with fewer k-points, on the structure relaxed from parallel spins. With the full k-points, and relaxed only where that promised a gain, the best other state lies 1.1 meV per Fe higher. The list leaves out further states, from +175 up."]}}